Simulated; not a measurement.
{"formula": "InGaS3", "space_group": "Cmc2_1", "property": "surface energy and band edges", "of": {"face": "(0 1 0)", "termination": "S, with S at 0.74 Å and Ga at 0.96 Å beneath it as cut"}, "method": {"name": "r²SCAN+rVV10 on a slab, with HSE06 for the band edges that are marked so", "program": "dft", "known_error": "In our tests on ten faces, ionisation energies were on average 0.4 eV off in HSE06 and 0.8 in r²SCAN, and up to 1.1 and 1.7 too low (MgO), and seven faces' affinities 0.3 and 0.4 eV off on average, and up to 0.9 and 1.2; the surface energy is untested."}, "notes": ["Layers, chains or molecules can stay where the learned potential left them, with forces under the limit, so the outer atoms' moves are unsure.", "The cut breaks no bond between nearest neighbours.", "The slab is bare and stoichiometric. A learned potential (PET-OMat) chose its cut and starting positions, from which r²SCAN+rVV10 relaxed it, with its middle held. A reconstruction may have been missed.", "The remaining notes are on the crystal's structure and ground state.", "The gap in r²SCAN+rVV10 is typically 20 to 30% too narrow, by our tests."], "structure": {"cell": {"a": 3.763, "b": 19.235, "c": 6.157}, "sites": [["In", "4a", 0, 0.1667, 0], ["Ga", "4a", 0, 0.3856, 0.0555], ["S", "4a", 0, 0.0646, 0.7064], ["S", "4a", 0, 0.2797, 0.2402], ["S", "4a", 0, 0.3969, 0.6948]], "relaxed_in": "r²SCAN+rVV10", "starting_structure": "a calculated one from the Materials Project", "slab": {"atoms": 30, "thickness_A": 28.9, "surface_cell": {"a": 3.76, "b": 6.16, "gamma": 90.0}}}, "values": {"surface_energy_J_per_m2": 0.14, "cleavage_energy_meV_per_A2": 17.2, "ionisation_energy_eV": 6.97, "electron_affinity_eV": 4.72, "ionisation_energy_hse06_eV": 7.34, "electron_affinity_hse06_eV": 4.57, "gap_at_face_eV": 2.25, "tensile_surface_stress_averaged_over_directions_N_per_m": 0.0, "outer_atoms_move_out_from_slab_middle_A": {"S": -0.01}}, "ground_state": {"method": "r²SCAN+rVV10", "program": "dft", "energy_above_hull_meV_per_atom": 0, "magnetic_order": "none"}, "run_times": {"this_property": ["The learned potential PET-OMat, first guess at the structure, which DFT may not use (10 atoms): 7 s on 4 vCPUs (Intel Xeon).", "The learned potential PET-OMat, screening and relaxations of candidate slabs (at most 128 atoms, 14 faces): 4.5 min on 16 vCPUs (AMD EPYC).", "r²SCAN+rVV10 relaxation in a fixed cell (20 atoms, 15 k-points, cell with vacuum, 4 steps): 26 s on 4 vCPUs (AMD EPYC 9R45).", "r²SCAN+rVV10 single point, 2 runs: 13 s (10 atoms, 72 k-points) and 35 s (20 atoms, 24 k-points, cell with vacuum) on 4 vCPUs (Intel Xeon 6975P-C).", "r²SCAN+rVV10 relaxation in a fixed cell (30 atoms, 15 k-points, cell with vacuum, 2 steps): 19 s on 16 vCPUs (AMD EPYC).", "r²SCAN+rVV10 single point (30 atoms, 24 k-points, cell with vacuum): 17 s on 16 vCPUs (AMD EPYC).", "r²SCAN+rVV10 single point (20 atoms, 8 k-points, cell with vacuum): 17 s on 4 vCPUs (AMD EPYC).", "r²SCAN+rVV10 single point with band energies (30 atoms, 24 k-points, bands at 26 k-points, cell with vacuum): 33 s on 16 vCPUs (AMD EPYC).", "r²SCAN+rVV10 single point with band energies, 2 runs (10 atoms, bands at 1 k-point): 7 s (36 k-points) and 9 s (48 k-points) on 4 vCPUs (AMD EPYC).", "HSE06 single point with band energies (10 atoms, 48 k-points, bands at 4 k-points): 25 s on 16 vCPUs (AMD EPYC).", "HSE06 single point (20 atoms, 8 k-points, cell with vacuum): 31 s on 16 vCPUs (AMD EPYC).", "Together these used 1.9 vCPU-hours."]}}